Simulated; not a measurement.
{"material": "amorphous SiO₂/largely crystalline HfO₂ with an oxide layer of Tb, at 10.9×10¹⁴ cations/cm²", "family": "thinner and thicker dipole layers between amorphous silica and largely crystalline hafnia", "design": {"dopant": "Tb", "codopant": null, "share": 50, "cations": 12}, "added_cations_1e14_per_cm2": {"Tb": 10.88}, "method": "Learned potentials made this structure. NEP89 quenched the two films, and PET-MAD relaxed them, and then, with every mass set to 25 u, melted the middle of the stack at 5000 K, held it at 3200 K for 4.5 ps, cooled it to 1400 K in 9 ps and then to 100 K, and relaxed it. r²SCAN in our DFT code at 500 eV (PAW, Γ point, dipole correction) then relaxed it for up to 12 steps, towards 0.12 eV/Å. Atoms tagged 0 stayed where the potentials put them, and those tagged 2 moved as one body. The undoped stacks' and crystalline oxides' values were calculated beforehand in our DFT code, with the same PAW files. A threshold shift is the vacuum step of a blank, which is the same stack with a layer of HfO₂, less this stack's. The learned potential is poor for open 4f shells, so it melted Y in place of Tb, and only the DFT relaxation tells the two apart. There Tb is trivalent, with its 4f electrons held in the core, so their levels are left out of the gap. The blank's layer has as many cations as this one. What HSE06 adds to the blank is taken from a blank with eight. No cell was tested for whether bonds still join the silica to the hafnia.", "check_against_measurements": "At this dose the method failed its check. With La, Al and Y, mean shifts from the blank were 0.37 V off, where predicting no shift gives 0.29, though the three came out in the measured order. From the stack with no layer, which wasn't the check's zero, they were 0.20 V off. The measured values were interpolated or scaled from other doses, and the other elements and quantities are unchecked at this one. No measured shift was compared for Tb.", "limits": "There is no silicon channel, gate metal or fixed charge, and the layer was put at the interface by hand. The potentials have no explicit long-range electrostatics. PET-MAD's energies favour large dipoles more than r²SCAN's do, so it probably exaggerates differences between layers. The slab's free faces can set its gap. The melt's height is fixed by an assumed volume for each oxide, which the added thickness mostly repeats.", "note": "This is one small glass. Its step scatters from glass to glass by 0.6 to 1.2 V, depending on the layer, so only the mean of many is a prediction. A state's shares are as our DFT code divides it among the atoms, and another division would give other shares.", "caution": "Some of these results are doubtful; see the notes after them.", "zero_of_the_shifts": "The blank only adds HfO₂ to HfO₂, which should shift nothing, yet its vacuum step lies 0.41 ± 0.05 V from that of the stack with no layer, for an unknown cause. So the zero of these shifts is unsure by about that much, and those from the blank were mostly more negative than the measured ones.", "threshold_shift_of_all_cells_V": {"mean": -0.633, "standard_error": 0.089, "cells": 128, "mean_from_the_stack_with_no_layer": -0.223}, "r2SCAN": {"vacuum_step_hafnia_less_silica_eV": -0.288, "slab_gap_eV": 4.01, "highest_filled_state_shares": {"Si": 0.0, "O": 0.95, "Hf": 0.03, "Tb": 0.02}, "lowest_empty_state_shares": {"Si": 0.3, "O": 0.64, "Hf": 0.01, "Tb": 0.06}, "threshold_shift_V": -1.435, "largest_force_left_eV_per_angstrom": 0.101, "dopants": {"Tb": {"effective_coordination_number": 5.43, "oxygen_bond_angstrom": 2.284, "share_of_its_oxygens_on_Si": 0.55, "share_of_its_oxygens_on_Hf": 0.55}}, "Si_O_Si_bridges": 37, "oxygens_on_one_Si": 22, "O_O_bonds": 0}, "structure_from_the_learned_potentials": {"cell_angstrom": [10.5, 10.5, 31.0], "elements": "Si Si O O Si O O Si O Si Si Si O O O O Si Si O O O O Si O O O O O Si O Si O O O O O Si O Si O Si O O O O O O O O O Si O Si Si Si Si O Si O O O O O Si Si O O O O O O Si O O O O O O Hf O O O O O Hf O O Hf O Hf O O Hf O O O Hf Hf O Hf Hf O O Hf O O O O Hf Hf O Hf Hf Hf O O O O Hf O O O O O O O Hf O Hf Hf O O Hf O O O O Hf Hf Hf O Hf O O Tb O Tb Tb O O Tb Tb O Tb O Tb O O O O Tb Tb O Tb O O O Tb O O O O Tb O", "tags": "100111101110010111010010101001011010100111000111111010001110000100111010112212212112222221111121121222211212222121211112221111112122212121211122111111111111111111111111111111", "positions_angstrom": [[7.4, 4.828, 12.534], [10.06, 7.42, 6.586], [2.42, 7.739, 7.725], [3.588, 8.122, 10.105], [4.371, 0.641, 11.589], [1.018, 3.217, 9.969], [6.964, 4.368, 10.995], [6.4, 3.985, 7.133], [8.41, 0.056, 13.794], [7.146, 0.667, 9.936], [0.232, 2.933, 13.733], [7.18, 6.887, 6.28], [9.618, 8.591, 7.638], [8.0, 2.065, 10.133], [2.889, 2.609, 8.649], [3.065, 1.051, 10.66], [0.073, 3.947, 11.036], [7.873, 3.733, 9.839], [6.654, 5.325, 6.19], [10.207, 2.853, 12.193], [2.307, 5.9, 5.929], [6.117, 7.909, 5.549], [3.396, 8.22, 11.718], [0.992, 3.598, 7.123], [4.09, 4.189, 10.303], [8.722, 7.001, 5.72], [0.898, 10.146, 10.766], [6.251, 1.048, 8.697], [8.091, 9.01, 8.003], [8.684, 5.783, 12.623], [3.432, 8.661, 8.575], [6.035, 0.54, 11.176], [7.644, 3.47, 13.363], [0.709, 1.144, 8.57], [9.34, 4.376, 10.101], [4.889, 4.062, 7.702], [0.788, 9.454, 12.272], [2.571, 5.163, 8.403], [4.986, 8.916, 6.174], [4.028, 9.661, 12.161], [1.838, 0.401, 9.653], [3.553, 4.89, 13.876], [0.806, 8.001, 5.682], [0.138, 6.085, 7.347], [6.625, 2.439, 6.552], [1.142, 0.25, 16.328], [7.157, 8.315, 13.885], [1.28, 10.258, 13.548], [1.071, 5.001, 11.758], [9.82, 8.663, 12.566], [3.072, 6.686, 18.191], [2.778, 10.134, 8.568], [4.682, 6.064, 13.703], [1.266, 2.675, 8.458], [3.678, 4.028, 8.769], [6.469, 0.862, 7.072], [6.01, 5.441, 13.086], [6.382, 1.075, 16.385], [10.228, 9.092, 17.834], [7.447, 4.266, 8.332], [7.717, 10.283, 7.016], [4.834, 8.659, 7.781], [3.55, 8.438, 5.488], [8.619, 8.938, 13.781], [1.484, 5.181, 7.178], [7.299, 7.582, 7.766], [1.785, 8.11, 12.099], [7.894, 9.748, 9.52], [1.851, 2.723, 13.809], [5.354, 0.035, 6.147], [4.552, 7.31, 18.303], [2.321, 7.546, 6.11], [9.573, 1.682, 17.546], [9.923, 2.03, 14.748], [3.594, 4.417, 25.461], [6.04, 7.912, 25.509], [7.662, 4.51, 21.87], [6.359, 6.16, 23.697], [7.476, 0.912, 23.977], [5.575, 1.402, 17.744], [3.639, 6.156, 23.5], [7.51, 2.882, 19.917], [2.715, 7.873, 21.871], [8.893, 9.659, 23.5], [7.477, 4.411, 23.983], [8.847, 7.912, 25.457], [3.593, 0.912, 25.452], [2.228, 7.909, 23.978], [6.035, 0.907, 25.502], [2.031, 4.634, 15.657], [1.894, 7.657, 17.699], [3.264, 2.921, 16.24], [8.849, 9.507, 21.349], [10.339, 10.144, 20.174], [8.841, 0.914, 25.453], [5.409, 4.196, 18.494], [0.681, 8.263, 19.44], [10.141, 6.159, 25.086], [2.847, 3.652, 19.576], [2.228, 4.411, 23.983], [4.893, 9.657, 25.08], [6.358, 2.662, 23.694], [1.113, 9.66, 23.699], [6.275, 4.557, 20.288], [0.652, 4.304, 17.098], [6.038, 4.407, 25.512], [10.195, 7.873, 21.277], [8.887, 2.665, 23.5], [4.89, 6.158, 25.088], [2.225, 0.912, 23.981], [3.638, 2.668, 23.502], [8.948, 6.266, 21.196], [7.48, 7.909, 23.982], [3.359, 2.759, 21.349], [1.109, 6.159, 23.691], [7.967, 0.897, 21.702], [3.246, 5.466, 17.122], [2.278, 9.432, 19.663], [8.994, 2.834, 21.265], [8.845, 4.417, 25.458], [3.641, 9.657, 23.496], [1.108, 2.66, 23.691], [2.539, 0.932, 21.858], [7.637, 7.868, 21.833], [2.236, 4.447, 21.906], [6.783, 7.696, 17.485], [0.527, 0.802, 18.596], [5.257, 6.504, 20.696], [10.14, 9.659, 25.087], [3.496, 5.998, 21.434], [0.79, 7.907, 25.508], [0.784, 0.912, 25.51], [4.89, 2.66, 25.087], [4.783, 4.225, 21.563], [0.788, 4.408, 25.508], [10.047, 4.599, 21.138], [3.597, 7.91, 25.451], [3.374, 9.683, 21.225], [10.139, 2.66, 25.085], [6.213, 7.899, 19.55], [5.166, 9.484, 20.385], [3.874, 2.629, 18.173], [6.364, 9.658, 23.689], [8.887, 6.162, 23.5], [2.845, 0.963, 15.039], [4.659, 1.815, 20.179], [1.555, 8.616, 15.801], [6.825, 1.602, 13.537], [7.227, 10.205, 16.581], [7.992, 5.351, 16.617], [3.132, 3.646, 12.092], [5.671, 8.833, 15.493], [3.517, 9.352, 15.413], [9.166, 3.542, 16.255], [10.495, 2.354, 19.98], [6.526, 0.845, 19.769], [1.485, 6.515, 14.991], [2.378, 1.393, 18.433], [7.343, 2.212, 15.778], [10.076, 6.476, 19.101], [9.432, 0.244, 15.912], [5.826, 5.708, 16.97], [2.407, 6.286, 19.659], [0.833, 4.461, 19.351], [4.124, 7.108, 12.582], [0.084, 4.417, 14.443], [7.671, 9.378, 19.679], [0.146, 6.37, 13.22], [9.532, 8.466, 15.12], [7.509, 6.166, 19.669], [4.46, 1.8, 12.711], [5.376, 0.728, 15.123], [8.884, 7.222, 17.313], [5.032, 6.708, 15.142]]}, "structure_after_r2SCAN": {"cell_angstrom": [10.5, 10.5, 31.0], "elements": "Si Si O O Si O O Si O Si Si Si O O O O Si Si O O O O Si O O O O O Si O Si O O O O O Si O Si O Si O O O O O O O O O Si O Si Si Si Si O Si O O O O O Si Si O O O O O O Si O O O O O O Hf O O O O O Hf O O Hf O Hf O O Hf O O O Hf Hf O Hf Hf O O Hf O O O O Hf Hf O Hf Hf Hf O O O O Hf O O O O O O O Hf O Hf Hf O O Hf O O O O Hf Hf Hf O Hf O O Tb O Tb Tb O O Tb Tb O Tb O Tb O O O O Tb Tb O Tb O O O Tb O O O O Tb O", "tags": "100111101110010111010010101001011010100111000111111010001110000100111010112212212112222221111121121222211212222121211112221111112122212121211122111111111111111111111111111111", "positions_angstrom": [[7.37, 4.916, 12.559], [10.06, 7.42, 6.586], [2.42, 7.739, 7.725], [3.578, 8.156, 10.096], [4.38, 0.701, 11.541], [1.006, 3.224, 9.954], [7.02, 4.214, 11.08], [6.4, 3.985, 7.133], [8.324, 0.169, 13.67], [7.163, 0.659, 9.921], [0.233, 2.925, 13.556], [7.18, 6.887, 6.28], [9.618, 8.591, 7.638], [8.042, 2.046, 10.078], [2.889, 2.609, 8.649], [3.074, 1.071, 10.612], [0.036, 4.026, 10.943], [7.89, 3.717, 9.828], [6.654, 5.325, 6.19], [10.023, 2.996, 12.088], [2.307, 5.9, 5.929], [6.117, 7.909, 5.549], [3.346, 8.312, 11.69], [0.992, 3.598, 7.123], [4.157, 4.229, 10.26], [8.722, 7.001, 5.72], [0.875, 10.219, 10.755], [6.251, 1.048, 8.697], [8.091, 9.01, 8.003], [8.57, 5.965, 12.519], [3.432, 8.661, 8.575], [6.04, 0.536, 11.138], [7.716, 3.726, 13.584], [0.709, 1.144, 8.57], [9.329, 4.446, 9.974], [4.889, 4.062, 7.702], [0.714, 9.508, 12.232], [2.571, 5.163, 8.403], [4.986, 8.916, 6.174], [3.983, 9.745, 12.155], [1.842, 0.419, 9.641], [3.411, 5.023, 13.802], [0.806, 8.001, 5.682], [0.138, 6.085, 7.347], [6.625, 2.439, 6.552], [1.1, 0.52, 16.289], [7.05, 8.438, 13.735], [1.167, 10.24, 13.557], [1.031, 5.097, 11.623], [9.734, 8.749, 12.45], [3.062, 6.998, 17.998], [2.778, 10.134, 8.568], [4.596, 6.132, 13.599], [1.266, 2.675, 8.458], [3.678, 4.028, 8.769], [6.469, 0.862, 7.072], [5.869, 5.404, 12.965], [6.262, 1.248, 16.208], [10.167, 9.26, 17.605], [7.447, 4.266, 8.332], [7.717, 10.283, 7.016], [4.834, 8.659, 7.781], [3.55, 8.438, 5.488], [8.517, 9.05, 13.66], [1.484, 5.181, 7.178], [7.299, 7.582, 7.766], [1.732, 8.178, 12.043], [7.903, 9.738, 9.508], [1.783, 2.504, 13.36], [5.354, 0.035, 6.147], [4.533, 7.649, 18.01], [2.321, 7.546, 6.11], [9.5, 1.897, 17.426], [9.914, 2.083, 14.608], [3.548, 4.733, 25.193], [5.993, 8.228, 25.241], [7.621, 4.816, 21.616], [6.313, 6.476, 23.429], [7.43, 1.228, 23.709], [5.415, 1.712, 17.485], [3.592, 6.472, 23.233], [7.528, 3.196, 19.649], [2.688, 8.199, 21.593], [8.847, 9.975, 23.232], [7.43, 4.727, 23.715], [8.801, 8.228, 25.19], [3.547, 1.228, 25.184], [2.182, 8.225, 23.711], [5.988, 1.223, 25.234], [1.952, 4.923, 15.612], [1.852, 7.903, 17.482], [3.138, 3.183, 16.005], [8.805, 9.804, 21.094], [10.3, 10.419, 19.928], [8.795, 1.23, 25.185], [5.437, 4.445, 18.263], [0.665, 8.541, 19.239], [10.095, 6.475, 24.818], [2.946, 4.098, 19.381], [2.182, 4.727, 23.715], [4.846, 9.974, 24.812], [6.312, 2.978, 23.427], [1.067, 9.976, 23.431], [6.253, 4.841, 20.074], [0.545, 4.564, 16.978], [5.992, 4.723, 25.244], [10.152, 8.183, 21.063], [8.84, 2.981, 23.233], [4.844, 6.474, 24.82], [2.178, 1.228, 23.713], [3.591, 2.984, 23.234], [8.927, 6.56, 20.949], [7.433, 8.225, 23.714], [3.368, 3.07, 21.103], [1.062, 6.475, 23.424], [7.928, 1.201, 21.434], [3.211, 5.681, 17.037], [2.217, 9.811, 19.372], [8.965, 3.126, 21.031], [8.799, 4.733, 25.19], [3.594, 9.973, 23.228], [1.061, 2.976, 23.423], [2.52, 1.244, 21.586], [7.578, 8.159, 21.55], [2.192, 4.76, 21.634], [6.811, 7.895, 17.248], [0.566, 1.102, 18.42], [5.229, 6.781, 20.389], [10.094, 9.975, 24.82], [3.489, 6.292, 21.19], [0.743, 8.224, 25.24], [0.738, 1.228, 25.242], [4.844, 2.976, 24.82], [4.776, 4.554, 21.381], [0.742, 4.724, 25.241], [10.009, 4.888, 20.984], [3.551, 8.226, 25.183], [3.341, 9.997, 20.943], [10.092, 2.976, 24.818], [6.209, 8.195, 19.3], [5.124, 9.793, 20.082], [3.85, 3.04, 17.938], [6.318, 9.974, 23.421], [8.841, 6.478, 23.232], [2.785, 1.133, 14.946], [4.705, 2.18, 19.958], [1.4, 8.865, 15.614], [6.847, 1.796, 13.393], [7.039, 10.381, 16.564], [7.988, 5.525, 16.344], [3.126, 3.72, 12.035], [5.572, 8.997, 15.361], [3.434, 9.529, 15.299], [9.123, 3.694, 16.022], [10.508, 2.656, 19.809], [6.536, 1.15, 19.453], [1.331, 6.724, 14.881], [2.353, 1.856, 18.342], [7.356, 2.266, 15.633], [10.087, 6.721, 18.976], [9.275, 0.378, 15.879], [5.881, 5.937, 16.774], [2.388, 6.669, 19.468], [0.847, 4.747, 19.24], [4.087, 7.161, 12.467], [0.252, 4.428, 14.262], [7.659, 9.658, 19.42], [0.094, 6.464, 13.076], [9.405, 8.598, 15.004], [7.5, 6.426, 19.384], [4.515, 1.932, 12.572], [5.327, 0.902, 14.91], [8.905, 7.343, 17.145], [4.949, 6.844, 14.986]]}, "notes_on_the_results": {"known_limit": "Where our DFT code holds a lanthanide's 4f shell in the core, it uses pslibrary's PAW files with an added f projector. That projector was set by agreement with VASP, so a repeat in VASP isn't wholly independent. "}, "run_times": ["melt and quench of 2 cells with the learned potential PET-MAD, 64 runs (174 atoms): 2,714 to 5,619 s each on 4 vCPUs (AMD EPYC, Intel Xeon).", "r²SCAN relaxation in our DFT code, 128 runs (174 atoms): 144 to 793 s each on 16 vCPUs (AMD EPYC, Intel Xeon).", "HSE06 single point in our DFT code, 4 runs (174 atoms): 538 to 1,112 s each on 16 vCPUs (AMD EPYC, Intel Xeon)."]}